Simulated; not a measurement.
{"material": "amorphous Sb₄₉Te₃₂S₁₉", "nominal_atomic_percent": {"S": 19.0, "Sb": 49.0, "Te": 32.0}, "how_its_cells_were_made": "A learned potential (a NEP) cooled 6 melts of about 100 atoms (starting temperature 1200 K) at 0.7 to 2.1 K/ps, under 0.3 GPa, and another, PET-MAD, annealed them. VASP, in r²SCAN+rVV10 without spin, then relaxed each glass's atoms and volume at 0 K. The melts were cooled under a load, which was chosen to bring six trial glasses near their measured densities. So fast a quench leaves more disorder than a real glass has, and the composition may really crystallise or unmix.", "cell": "Number 1 of 6. One cell's values scatter about the glass's.", "atoms_in_the_cell": {"S": 19, "Sb": 48, "Te": 31}, "structure": {"method": "A learned potential's quench, last relaxed in r²SCAN+rVV10 by our DFT code.", "cubic_cell_side_angstrom": 14.654, "positions_angstrom": {"S": [[3.29, 13.63, 8.77], [6.33, 11.17, 8.43], [6.93, 8.73, 2.36], [6.67, 14.64, 9.32], [3.19, 8.15, 2.58], [5.53, 12.43, 1.75], [10.05, 3.21, 2.49], [6.58, 1.65, 2.21], [6.76, 7.78, 9.0], [2.99, 0.16, 0.44], [5.48, 6.18, 12.47], [2.43, 10.7, 10.77], [10.09, 6.79, 1.3], [2.17, 11.38, 1.3], [14.44, 8.67, 9.64], [12.85, 13.29, 4.14], [3.86, 0.97, 11.51], [10.26, 10.37, 1.91], [9.34, 7.92, 12.19]], "Sb": [[0.07, 11.82, 7.51], [14.05, 0.34, 13.83], [12.81, 9.35, 11.38], [4.93, 13.51, 10.65], [3.11, 2.2, 3.29], [13.15, 10.95, 3.24], [12.97, 7.58, 6.64], [12.69, 0.44, 7.24], [12.34, 2.91, 11.18], [2.76, 11.25, 8.41], [0.98, 10.97, 4.75], [1.79, 4.62, 6.85], [7.2, 14.25, 3.6], [4.62, 4.0, 4.94], [0.27, 5.43, 14.16], [5.71, 6.32, 7.3], [14.62, 10.53, 13.54], [5.09, 1.82, 6.82], [4.59, 1.48, 13.84], [7.8, 7.32, 0.45], [14.15, 1.2, 9.63], [13.99, 5.7, 3.05], [7.43, 13.06, 7.29], [8.75, 1.81, 0.81], [0.39, 6.46, 10.62], [4.2, 6.67, 0.01], [12.7, 4.15, 0.87], [1.27, 12.57, 11.93], [0.79, 14.53, 6.62], [11.32, 8.66, 0.33], [7.85, 2.28, 11.14], [5.36, 7.23, 3.57], [11.08, 1.42, 3.87], [8.19, 9.97, 11.34], [4.5, 8.17, 11.37], [3.81, 3.94, 10.41], [12.25, 3.1, 6.09], [3.88, 12.51, 14.59], [7.6, 11.97, 0.33], [10.09, 12.64, 8.5], [7.53, 9.44, 7.19], [0.62, 13.79, 3.87], [8.37, 6.11, 10.83], [3.44, 10.52, 3.23], [2.63, 2.27, 8.32], [7.32, 3.71, 3.9], [9.71, 3.84, 7.5], [9.56, 9.11, 3.91]], "Te": [[13.08, 12.5, 0.26], [13.86, 8.18, 1.56], [8.7, 13.22, 10.92], [11.74, 10.14, 5.6], [0.51, 3.3, 12.28], [13.98, 4.81, 8.31], [6.44, 3.86, 9.13], [4.08, 14.58, 4.83], [9.59, 13.96, 1.91], [11.44, 0.96, 13.03], [6.73, 4.82, 1.26], [14.04, 1.79, 1.63], [10.07, 9.84, 8.8], [9.2, 4.16, 12.73], [10.03, 1.7, 9.36], [6.04, 10.07, 13.45], [10.07, 11.56, 12.76], [6.9, 14.39, 13.48], [10.66, 5.95, 9.1], [3.09, 6.51, 9.24], [8.75, 1.06, 5.58], [13.67, 13.06, 10.28], [4.72, 8.72, 5.9], [2.24, 8.02, 13.06], [11.64, 6.1, 4.54], [12.6, 6.7, 12.44], [7.96, 6.23, 5.51], [0.68, 2.93, 4.75], [2.77, 4.35, 0.77], [7.92, 11.35, 4.72], [0.78, 7.74, 5.44]]}}, "density": {"method": "The volume that VASP's r²SCAN+rVV10 gave after the learned potential's quench.", "known_error": "It was about 4% under the measured density in 32 chalcogenide glasses and films.", "g_per_cm3": 5.49}, "thermal_conductivity": {"method": "Calculated by the harmonic theory of Allen and Feldman, in r²SCAN+rVV10 without spin, by our plane-wave PAW DFT code. That relaxed the cell's atoms again at its volume, to 0.003 eV/Å, and found its force constants by perturbation theory, at 300 eV and Γ. They were interpolated to 4×4×4 wavevectors, with the long-ranged forces of the Born charges. A mode's diffusivity sums its couplings to the others by the heat flux, and we gave that sum's delta function a Gaussian's standard deviation of 0.33 meV, which is four spacings of the lower half of the modes. The modes have Bose–Einstein statistics, and the structure is frozen at every temperature. Anharmonicity, the long free paths of sound waves, any electrons' heat and a film's interfaces are left out.", "known_error": "It usually reads low, and it failed its check on changes. For about 35 chalcogenide glasses and films at room temperature, it gave a median of about 0.75 of the measured value, and 0.6 to 1.15 for eight in ten. Most bulk selenides read about 0.7, as did Ge₂Sb₂Te₅, the best-measured film, while one laboratory's films and two Te-rich glasses mostly read high. It followed the changes among bulk Ge–Ga–Se glasses, but among like tellurides it did worse than assuming none. Other temperatures are unchecked, and many such glasses soften or crystallise below 600 K.", "at_300_k_w_per_m_k": 0.173, "along_x_y_and_z_at_300_k_w_per_m_k": [0.148, 0.182, 0.189], "by_temperature_w_per_m_k": {"100 K": 0.16, "150 K": 0.167, "200 K": 0.171, "250 K": 0.172, "300 K": 0.173, "400 K": 0.174, "500 K": 0.174, "600 K": 0.175}}, "dielectric_response": {"method": "Perturbation theory in r²SCAN+rVV10 by our DFT code, on one shifted k-point, with the ions' part from the harmonic modes at Γ. One soft mode can dominate that part in a cell.", "known_error": "These weren't checked against measurements, and defect levels in a quenched cell's gap can inflate them. In 99 chalcogenide cells the electronic constant was a median 6% above that of a method in VASP, and the static one 9%. In this cell, the program warned that the k-points may be too few for this response.", "electronic_dielectric_constant": 21.9, "static_dielectric_constant": 49.8, "mean_born_charges_e": {"S": -2.79, "Sb": 2.73, "Te": -2.51}}, "notes_on_the_results": {"remarks": ["2 of the 6 melts showed Bragg peaks at first, and ended amorphous only when cooled again, faster."]}, "run_times": ["r²SCAN+rVV10 relaxation, perturbation theory with a field and Allen–Feldman sums in our DFT code (98 atoms): 908 s on 16 vCPUs (AMD EPYC)."]}